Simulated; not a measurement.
{"formula": "Cu2HgSnS4", "space_group": "I-42m", "property": "point defect", "of": {"defect": "Mg on Cu's site"}, "method": {"name": "r²SCAN supercell at one k-point, searched from several starting structures in PBEsol, corrected for its size, and set against HSE06's band edges", "program": "VASP 6.6.1, with our DFT code for the band edges and the permittivity, and pydefect 0.10.1 for the correction", "known_error": "Twenty donors' levels were 0.15 eV from measured ones on average, but the seven deeper than 0.1 eV were 0.4 off and the worst 1.4; formation energies were 0.5 eV off for Schottky and Frenkel pairs, nearly all in halides, and a like calculation of neutral oxygen vacancies was 0.8 eV off; those tests had no host whose gap r²SCAN closes."}, "notes": ["Charges from +1 to −1 were calculated, in a supercell of 48 atoms whose images lie 10.4 Å apart. There, at one mean-value k-point, away from Γ, VASP relaxed eight defect structures with PBEsol, and then, with r²SCAN, the best at each charge that the defect held. A relaxation stops, often at its first step in the second functional, once it is predicted to gain under 4 meV more in the first or 8 meV in the second, and that gain is counted. One that runs out of steps may have up to 50 meV left. The size correction (after Kumagai and Oba) uses a static permittivity of 18.3 to 18.4 by axis, from our DFT code's perturbation theory with r²SCAN. That functional gives this crystal next to no gap, so the permittivity is a rough one, from a coarse k-mesh that avoids the points of high symmetry.", "The remaining notes are on the crystal's structure and ground state.", "r²SCAN puts Cu's and Ag's filled d levels too high, so such a compound's gap is typically 0.6 to 1.1 eV too narrow, and can close."], "caution": "Some of these results are doubtful; see the notes after them.", "values": {"host_band_gap_eV": 0.69, "stable_charges": [1, 0], "transition_levels": [{"charges": "+1/0", "above_valence_band_eV": 0.69, "below_conduction_band_eV": 0.0, "kind": "shallow donor"}], "formation_energy_with_fermi_level_at_valence_band_top_eV": {"+1": 0.05, "0": 0.74}, "formation_energy_with_fermi_level_in_mid_gap_eV": 0.4, "growth_for_these_energies": {"favours_the_defect": "most", "chemical_potentials_from_elements_at_0_K_eV": {"Mg": -3.09, "Cu": -0.35}, "in_equilibrium_with": ["the phases into which the crystal would decompose, in its place", "elemental Hg", "solid HgS from the Materials Project", "solid Cu₃SnS₄ from Alexandria", "solid Cu₂MgSn₃S₈ (structure by analogy)"]}}, "structure": {"cell": {"a": 5.587, "c": 10.934}, "sites": [["Cu", "4d", 0, 0.5, 0.25], ["Hg", "2a", 0, 0, 0], ["Sn", "2b", 0, 0, 0.5], ["S", "8i", 0.2399, 0.2399, 0.3588]], "relaxed_in": "r²SCAN", "starting_structure": "a calculated one from the Materials Project"}, "ground_state": {"method": "r²SCAN", "program": "our DFT code", "energy_above_hull_meV_per_atom": 6, "magnetic_order": "none"}, "notes_on_the_results": {"notes": ["Aligned by the mean electrostatic potential, HSE06's valence-band top lies 0.58 eV below r²SCAN's, and its conduction-band bottom 0.11 eV above r²SCAN's, whose gap is 0.00 eV with the supercell's settings. Since its bands meet or nearly do, r²SCAN's edges needn't be the same states as HSE06's, so whatever rests on them is rough. Spin–orbit coupling is left out, and may narrow that gap by up to a few tenths of an eV. Unless it is said below, a deep level stays put while those edges move, so its depth changes by that edge's shift.", "The level (+1/0) is shallow: no deeper state of its electron was found by a search that began in PBEsol, and a hydrogen-like model with a calculated band mass of 0.088 free-electron masses binds it by under 0.01 eV.", "At a charge of +1, it has 4 S at 2.43 Å, where Cu had 4 S at 2.31 Å.", "These energies put the crystal 6 meV per atom above its competing phases of other formulas, which is within the functional's error, so it is taken as level with them, which narrows the chemical potentials' range or fixes them.", "A DX centre isn't ruled out, since the search has missed that deep state of charge −1 in other such donors. With so narrow a gap in r²SCAN the bands are far from parabolic, so the band mass is rough, and so is a shallow level's depth. Only the nearest neighbours are listed, so longer bonds may be left out."]}, "run_times": {"this_property": ["Our DFT code, r²SCAN single point (8 atoms, 75 k-points): 6 s on 4 vCPUs (AMD EPYC).", "Our DFT code, HSE06 single point with band energies, 2 runs (8 atoms, 5×5×5 k-mesh): 45 s (bands at 1 k-point) and 64 s (bands at 3 k-points) on 16 vCPUs (AMD EPYC).", "Our DFT code, HSE06 single point (8 atoms, 5×5×5 k-mesh): 38 s on 16 vCPUs (AMD EPYC).", "Our DFT code, r²SCAN single point with band energies (8 atoms, 147 k-points, bands at 4 k-points): 13 s on 4 vCPUs (Intel Xeon).", "Our DFT code, r²SCAN DFPT permittivity and Born charges with their ground state (8 atoms, 75 k-points): 9.5 min on 4 vCPUs (AMD EPYC).", "Our DFT code, r²SCAN DFPT Γ-point phonons with their ground state (8 atoms, 75 k-points): 7.8 min on 16 vCPUs (AMD EPYC).", "pydefect, finite-size charge corrections, 8 runs: 2 to 3 s each on 4 vCPUs (AMD EPYC), summing to 17 s.", "Its runs, timed or not, include those on the perfect crystal, and any on an element, but not those behind its hull of competing phases."]}}